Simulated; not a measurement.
{"material": "amorphous SiO₂/largely crystalline HfO₂ with an oxide layer of 50% Ce and 50% Nb", "family": "dipole layers between amorphous silica and largely crystalline hafnia", "design": {"dopant": "Nb", "codopant": "Ce", "share": 50}, "added_cations_1e14_per_cm2": {"Ce": 3.63, "Nb": 3.63}, "method": "Learned potentials made this structure. NEP89 quenched the two films, and PET-MAD relaxed them, and then, with every mass set to 25 u, melted the middle of the stack at 5000 K, held it at 3200 K for 4.5 ps, cooled it to 1400 K in 9 ps and then to 100 K, and relaxed it. r²SCAN at 500 eV (PAW, Γ point, dipole correction) then relaxed it for up to 12 steps, towards 0.12 eV/Å. Atoms tagged 0 stayed where the potentials put them, and those tagged 2 moved as one body. The undoped stacks' and crystalline oxides' values were calculated beforehand in the DFT code, with the same PAW files. A threshold shift is the vacuum step of a blank, which is the same stack with a layer of HfO₂, less this stack's.", "check_against_measurements": "This method missed its check: for six elements, differences between mean shifts were 0.32 V off, where 0.25 was allowed and predicting no change gives 0.44. That supports a large change's direction, and not its size. The other quantities are unchecked. No measured shift was compared for Ce. No measured shift was compared for Nb.", "limits": "There is no silicon channel, gate metal or fixed charge, and the layer was put at the interface by hand. The potentials have no explicit long-range electrostatics. PET-MAD's energies favour large dipoles more than r²SCAN's do, so it probably exaggerates differences between layers. The slab's free faces can set its gap. The melt's height is fixed by an assumed volume for each oxide, which the added thickness mostly repeats.", "note": "This is one small glass. Its step scatters from glass to glass by 0.6 to 1.2 V, depending on the layer, so only the mean of many is a prediction. A state's shares are as the DFT code divides it among the atoms, and another division would give other shares.", "zero_of_the_shifts": "The blank only adds HfO₂ to HfO₂, which should shift nothing, yet its vacuum step lies 0.26 ± 0.05 V from that of the stack with no layer, for an unknown cause. So the zero of these shifts is unsure by about that much, and those from the blank were mostly more negative than the measured ones.", "threshold_shift_of_all_cells_V": {"mean": -0.477, "standard_error": 0.052, "cells": 123, "mean_from_the_stack_with_no_layer": -0.204}, "r2SCAN": {"vacuum_step_hafnia_less_silica_eV": -1.124, "slab_gap_eV": 1.33, "highest_filled_state_shares": {"O": 0.95, "Si": 0.0, "Hf": 0.04, "Ce": 0.0, "Nb": 0.0}, "lowest_empty_state_shares": {"O": 0.04, "Si": 0.0, "Hf": 0.0, "Ce": 0.96, "Nb": 0.0}, "threshold_shift_V": -0.369, "largest_force_left_eV_per_angstrom": 0.082, "dopants": {"Ce": {"effective_coordination_number": 5.66, "oxygen_bond_angstrom": 2.282, "share_of_its_oxygens_on_Si": 0.25, "share_of_its_oxygens_on_Hf": 0.58}, "Nb": {"effective_coordination_number": 4.37, "oxygen_bond_angstrom": 1.896, "share_of_its_oxygens_on_Si": 0.33, "share_of_its_oxygens_on_Hf": 0.33}}, "Si_O_Si_bridges": 42, "oxygens_on_one_Si": 12, "O_O_bonds": 0}, "HSE06_on_that_structure": {"vacuum_step_hafnia_less_silica_eV": -1.236, "slab_gap_eV": 2.86}, "structure_from_the_learned_potentials": {"cell_angstrom": [10.5, 10.5, 30.0], "elements": "O Si Si O O Si Si O O Si O O Si O O O O O Si O O O O O O O O O Si O O Si O O O Si Si O O O Si O O O Si O O Si O O Si Si Si O Si O O O O Si O O Si Si Si O Si Si O O O O Hf Hf O Hf Hf O O O Hf Hf O O O O O O O O O O Hf O O O Hf Hf Hf O O O O O O Hf O Hf O O O O O O O O O Hf Hf Hf O O O Hf O O O Hf O O Hf Hf Hf O O Hf O O Hf O O Hf O Hf Ce Ce Ce O O O O Ce O O O O O Nb Nb O Nb O O O O O O O O Nb", "tags": "10001011111010010011000010101010111011110000100001011100011010100010011012111211221212221212222112122111222112121122222121111112121121222211112211111111111111111111111111", "positions_angstrom": [[10.479, 0.125, 10.075], [2.773, 7.508, 6.24], [5.548, 6.995, 7.044], [3.584, 1.217, 7.985], [2.681, 1.754, 10.305], [3.217, 6.475, 8.75], [10.453, 4.848, 10.677], [2.412, 2.9, 12.623], [4.392, 10.342, 10.268], [4.771, 10.286, 11.871], [8.104, 2.482, 9.542], [2.497, 7.604, 7.839], [6.536, 8.474, 15.004], [8.548, 8.969, 6.082], [0.393, 4.509, 6.818], [0.751, 0.485, 12.628], [6.854, 7.806, 7.556], [10.115, 5.268, 9.181], [4.009, 1.238, 9.538], [4.244, 8.801, 12.328], [9.142, 8.653, 8.652], [6.147, 5.694, 6.282], [2.276, 0.732, 5.852], [8.913, 0.657, 7.619], [1.088, 3.727, 10.584], [10.33, 0.14, 5.474], [9.231, 1.752, 11.78], [8.212, 4.478, 7.525], [9.989, 0.353, 11.609], [4.796, 1.503, 5.702], [9.096, 4.286, 11.321], [2.027, 4.667, 6.772], [2.959, 6.821, 10.333], [6.954, 8.076, 10.972], [5.245, 2.23, 9.919], [0.05, 9.358, 9.072], [5.249, 3.86, 9.741], [4.028, 0.87, 12.794], [6.36, 10.36, 12.076], [1.698, 8.371, 12.185], [6.69, 4.342, 6.983], [7.545, 0.778, 5.358], [4.416, 7.71, 6.087], [2.776, 3.269, 6.362], [7.463, 9.602, 11.143], [5.593, 3.934, 8.125], [2.401, 5.958, 5.804], [9.656, 5.201, 7.634], [9.346, 6.672, 7.023], [6.923, 3.004, 11.961], [8.824, 0.057, 6.087], [2.528, 3.191, 11.02], [1.498, 7.353, 10.973], [0.807, 8.152, 9.797], [1.202, 10.078, 6.18], [2.55, 5.073, 8.26], [4.798, 6.534, 8.404], [0.583, 6.116, 11.458], [3.746, 4.146, 10.451], [6.364, 1.635, 6.115], [6.149, 5.011, 10.409], [6.475, 1.238, 7.698], [8.294, 2.885, 11.132], [3.366, 1.736, 6.469], [7.773, 1.135, 8.681], [0.888, 9.844, 7.77], [2.906, 8.451, 13.267], [8.456, 7.984, 7.347], [6.737, 3.186, 5.87], [4.656, 3.677, 14.899], [7.495, 10.46, 9.758], [1.851, 8.677, 5.586], [4.511, 5.709, 20.458], [4.606, 2.135, 24.216], [4.279, 7.491, 16.282], [8.21, 5.433, 20.181], [0.42, 3.576, 19.526], [2.855, 0.987, 24.64], [1.715, 2.165, 20.369], [5.758, 5.394, 16.464], [2.853, 10.052, 23.113], [6.358, 10.051, 23.111], [4.477, 2.682, 19.331], [4.606, 3.388, 22.634], [6.946, 7.945, 16.529], [6.358, 8.678, 24.581], [9.856, 8.677, 24.592], [8.117, 8.64, 22.629], [1.645, 7.598, 16.948], [2.854, 6.239, 24.641], [4.47, 8.939, 18.417], [4.606, 0.663, 22.825], [9.853, 4.797, 23.117], [8.105, 5.916, 22.821], [6.357, 0.986, 24.639], [10.352, 1.639, 18.854], [8.286, 9.021, 20.413], [4.605, 7.386, 24.213], [0.99, 7.11, 20.608], [1.098, 8.64, 22.629], [8.108, 3.39, 22.632], [3.027, 4.412, 21.035], [6.344, 9.792, 20.922], [9.403, 2.806, 16.359], [1.105, 0.667, 22.824], [2.852, 4.799, 23.119], [4.604, 5.913, 22.826], [1.081, 0.227, 19.785], [6.368, 4.915, 20.988], [6.357, 3.428, 24.587], [6.315, 2.788, 16.932], [8.108, 0.666, 22.821], [9.806, 10.168, 20.95], [8.571, 8.968, 18.536], [1.105, 3.388, 22.637], [2.852, 8.679, 24.581], [6.356, 6.238, 24.64], [8.108, 2.133, 24.215], [6.356, 4.8, 23.116], [5.667, 6.984, 17.786], [4.607, 8.638, 22.629], [10.272, 10.447, 16.279], [3.142, 7.264, 20.756], [0.476, 1.692, 16.882], [10.166, 5.605, 16.471], [2.834, 5.153, 16.078], [10.028, 4.794, 21.033], [8.107, 7.386, 24.212], [5.167, 5.082, 12.999], [9.851, 3.426, 24.591], [3.584, 2.356, 20.926], [8.664, 9.42, 16.599], [1.102, 7.387, 24.214], [3.071, 10.473, 20.875], [9.852, 6.234, 24.641], [9.856, 10.048, 23.114], [9.856, 0.982, 24.642], [1.103, 5.914, 22.825], [4.527, 8.93, 20.403], [5.748, 7.326, 19.967], [1.906, 0.288, 17.943], [4.439, 5.867, 14.926], [2.856, 3.428, 24.592], [1.105, 2.133, 24.219], [4.28, 3.507, 17.216], [5.555, 6.665, 11.707], [3.133, 9.319, 16.716], [4.25, 1.194, 16.616], [1.427, 3.561, 17.756], [2.597, 9.677, 14.287], [5.961, 7.292, 14.049], [8.152, 4.364, 16.806], [1.075, 5.741, 19.118], [8.993, 4.017, 18.925], [6.496, 1.681, 14.323], [7.438, 5.968, 18.416], [7.383, 0.328, 17.009], [6.006, 1.018, 16.0], [6.231, 3.476, 13.716], [7.986, 9.115, 14.684], [1.34, 5.789, 17.131], [4.298, 5.499, 18.55], [1.799, 1.758, 15.186], [8.927, 9.652, 11.855], [3.174, 6.97, 13.766], [9.269, 7.215, 20.555], [1.111, 8.707, 19.63], [5.457, 9.709, 15.266], [7.54, 4.355, 14.518], [2.238, 1.199, 13.534]]}, "structure_after_r2SCAN": {"cell_angstrom": [10.5, 10.5, 30.0], "elements": "O Si Si O O Si Si O O Si O O Si O O O O O Si O O O O O O O O O Si O O Si O O O Si Si O O O Si O O O Si O O Si O O Si Si Si O Si O O O O Si O O Si Si Si O Si Si O O O O Hf Hf O Hf Hf O O O Hf Hf O O O O O O O O O O Hf O O O Hf Hf Hf O O O O O O Hf O Hf O O O O O O O O O Hf Hf Hf O O O Hf O O O Hf O O Hf Hf Hf O O Hf O O Hf O O Hf O Hf Ce Ce Ce O O O O Ce O O O O O Nb Nb O Nb O O O O O O O O Nb", "tags": "10001011111010010011000010101010111011110000100001011100011010100010011012111211221212221212222112122111222112121122222121111112121121222211112211111111111111111111111111", "positions_angstrom": [[10.501, 0.148, 10.047], [2.773, 7.508, 6.24], [5.548, 6.995, 7.044], [3.584, 1.217, 7.985], [2.702, 1.679, 10.314], [3.217, 6.475, 8.75], [10.468, 4.813, 10.667], [2.458, 2.741, 12.647], [4.438, 10.26, 10.196], [4.856, 10.126, 11.778], [8.17, 2.453, 9.539], [2.497, 7.604, 7.839], [6.869, 8.239, 15.05], [8.548, 8.969, 6.082], [0.393, 4.509, 6.818], [0.848, 0.313, 12.634], [6.854, 7.806, 7.556], [10.115, 5.268, 9.181], [4.028, 1.186, 9.528], [4.38, 8.622, 12.23], [9.142, 8.653, 8.652], [6.147, 5.694, 6.282], [2.276, 0.732, 5.852], [8.913, 0.657, 7.619], [1.115, 3.694, 10.622], [10.33, 0.14, 5.474], [9.373, 1.728, 11.801], [8.212, 4.478, 7.525], [10.078, 0.303, 11.608], [4.796, 1.503, 5.702], [9.11, 4.244, 11.316], [2.027, 4.667, 6.772], [2.926, 6.759, 10.321], [7.103, 7.97, 10.908], [5.268, 2.177, 9.9], [0.05, 9.358, 9.072], [5.247, 3.807, 9.742], [4.118, 0.703, 12.715], [6.43, 10.214, 12.031], [1.826, 8.158, 12.303], [6.69, 4.342, 6.983], [7.545, 0.778, 5.358], [4.416, 7.71, 6.087], [2.776, 3.269, 6.362], [7.553, 9.517, 11.085], [5.593, 3.934, 8.125], [2.401, 5.958, 5.804], [9.656, 5.201, 7.634], [9.346, 6.672, 7.023], [6.995, 2.805, 11.935], [8.824, 0.057, 6.087], [2.543, 3.107, 11.049], [1.507, 7.304, 10.995], [0.816, 8.208, 9.889], [1.202, 10.078, 6.18], [2.55, 5.073, 8.26], [4.798, 6.534, 8.404], [0.549, 6.092, 11.454], [3.764, 4.071, 10.495], [6.364, 1.635, 6.115], [6.177, 4.926, 10.427], [6.475, 1.238, 7.698], [8.383, 2.806, 11.13], [3.366, 1.736, 6.469], [7.773, 1.135, 8.681], [0.888, 9.844, 7.77], [3.122, 8.234, 13.267], [8.456, 7.984, 7.347], [6.737, 3.186, 5.87], [4.945, 3.347, 14.904], [7.521, 10.439, 9.743], [1.851, 8.677, 5.586], [5.032, 5.25, 20.475], [5.138, 1.636, 24.22], [4.665, 7.136, 16.322], [8.726, 4.991, 20.166], [0.936, 3.159, 19.565], [3.387, 0.487, 24.644], [2.253, 1.729, 20.349], [6.13, 5.076, 16.399], [3.385, 9.553, 23.116], [6.89, 9.551, 23.114], [4.979, 2.26, 19.334], [5.138, 2.888, 22.638], [7.359, 7.59, 16.504], [6.89, 8.179, 24.584], [10.388, 8.178, 24.596], [8.649, 8.14, 22.633], [2.043, 7.234, 16.957], [3.386, 5.74, 24.645], [4.946, 8.536, 18.431], [5.138, 0.164, 22.829], [10.385, 4.298, 23.12], [8.637, 5.416, 22.825], [6.889, 0.486, 24.643], [10.816, 1.239, 18.915], [8.791, 8.563, 20.427], [5.137, 6.886, 24.216], [1.534, 6.723, 20.642], [1.63, 8.14, 22.633], [8.64, 2.89, 22.636], [3.555, 3.946, 21.042], [6.86, 9.319, 20.934], [9.818, 2.397, 16.358], [1.637, 0.167, 22.827], [3.384, 4.299, 23.123], [5.136, 5.413, 22.83], [1.578, -0.182, 19.82], [6.891, 4.46, 20.98], [6.889, 2.928, 24.591], [6.716, 2.483, 16.913], [8.64, 0.167, 22.824], [10.332, 9.693, 20.947], [8.995, 8.531, 18.536], [1.637, 2.889, 22.64], [3.384, 8.179, 24.584], [6.888, 5.738, 24.643], [8.64, 1.634, 24.218], [6.888, 4.3, 23.12], [6.11, 6.601, 17.791], [5.139, 8.139, 22.633], [10.68, 10.069, 16.332], [3.67, 6.805, 20.78], [0.867, 1.314, 16.924], [10.557, 5.234, 16.489], [3.195, 4.824, 16.093], [10.518, 4.31, 21.044], [8.639, 6.886, 24.216], [5.551, 4.864, 13.093], [10.383, 2.926, 24.594], [4.12, 1.878, 20.926], [9.029, 9.102, 16.635], [1.634, 6.887, 24.217], [3.593, 10.036, 20.883], [10.384, 5.734, 24.645], [10.388, 9.548, 23.118], [10.388, 0.483, 24.645], [1.635, 5.415, 22.829], [5.037, 8.48, 20.409], [6.237, 6.879, 19.96], [2.363, -0.098, 17.95], [4.746, 5.57, 14.954], [3.388, 2.929, 24.596], [1.637, 1.633, 24.222], [4.623, 3.158, 17.235], [5.819, 6.531, 11.84], [3.554, 8.969, 16.73], [4.653, 0.908, 16.676], [1.908, 3.165, 17.77], [2.858, 9.456, 14.301], [6.307, 7.114, 14.03], [8.58, 3.997, 16.792], [1.566, 5.346, 19.147], [9.519, 3.641, 18.885], [6.804, 1.347, 14.343], [7.872, 5.536, 18.401], [7.769, 0.014, 17.112], [6.414, 0.718, 16.064], [6.533, 3.164, 13.775], [8.264, 8.986, 14.727], [1.719, 5.444, 17.168], [4.766, 5.084, 18.556], [2.132, 1.501, 15.216], [9.001, 9.608, 11.822], [3.544, 6.776, 13.759], [9.786, 6.764, 20.522], [1.692, 8.292, 19.642], [5.738, 9.393, 15.408], [7.933, 3.969, 14.505], [2.38, 1.001, 13.508]]}, "run_times": ["melt and quench of 2 cells with the learned potential PET-MAD, 64 runs (170 atoms): 2,594 to 6,460 s each on 4 vCPUs (AMD EPYC, Intel Xeon).", "r²SCAN relaxation, 128 runs (170 atoms): 470 to 13,228 s each on 16 vCPUs (AMD EPYC, Intel Xeon).", "HSE06 single point, 4 runs (170 atoms): 803 to 1,091 s each on 16 vCPUs (AMD EPYC)."]}